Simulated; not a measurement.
{"formula": "Y2Pd4Pt2B", "space_group": "I4/mmm", "property": "optical response and colour of a metal", "method": {"name": "r²SCAN", "program": "dft", "known_error": "In our tests on 21 metals, its reflectance near 633 nm missed the measured one by 4 percentage points in the median, but by 19 to 28 in copper, TiN and AuAl₂, and in an earlier test by 38 in VN."}, "notes": ["The spectrum is that of independent particles, without local fields or spin–orbit coupling. The free electrons' damping isn't calculated, but taken as 0.1 eV. The transitions between bands are smeared by 0.1 eV, and their lifetimes, which would smooth peaks and dips, are left out.", "A reflectance is a flat surface's at normal incidence, and the colour is that of its mirror reflection in daylight. They and ε are means over polarisations. The film is free-standing and has that mean ε, and the sunlight is AM1.5G. The sphere is far smaller than the wavelength, and a value for a range is a mean over photon energy.", "The lowest plasmon is taken as the first energy at which ε₁ rises through zero with an ε₂ under 2, or under 5 if that zero is sharp. The strongest peak of energy loss can lie far higher. Over 8 eV ε₁ often grazes zero, so the plasmon can be many eV wide, and another zero could have counted. Its energy hasn't been tested against measurement."], "structure": {"cell": {"a": 5.921, "c": 8.332}, "sites": [["Y", "4d", 0, 0.5, 0.25], ["Pd", "8h", 0.2595, 0.2595, 0], ["Pt", "4e", 0, 0, 0.2506], ["B", "2a", 0, 0, 0]], "relaxed_in": "r²SCAN", "starting_structure": "a calculated one from the Alexandria database"}, "values": {"unscreened_plasma_energy_of_free_electrons_eV": 3.21, "least_unscreened_plasma_energy_over_polarisations_eV": 2.74, "polarisation_of_plasmon_and_onset": "across c", "lowest_plasmon_eV": 12.0, "interband_onset_eV": null, "reflectance_percent": {"450 nm": 54, "550 nm": 53, "633 nm": 52, "650 nm": 52}, "permittivity_at_633_nm": {"ε1": 4.2, "ε2": 22}, "interband_ε2": {"0.5 eV": 58, "0.75 eV": 39, "1 eV": 27, "1.25 eV": 23, "1.5 eV": 21, "2 eV": 21, "3 eV": 15, "5 eV": 9.2}, "colour_CIELAB": {"L*": 78, "a*": -1, "b*": -1, "C*": 2}, "sunlight_absorbed_by_an_opaque_piece_percent": 45, "daylight_through_a_10_nm_film_percent": 20, "width_of_hyperbolic_range_eV": 0.0, "absorption_of_a_small_sphere_in_water_um2_per_um3": {"400 to 700 nm": 13, "700 to 1350 nm": 5.3}, "mean_interband_ε2_from_800_to_2500_nm": 33}, "ground_state": {"method": "r²SCAN", "program": "dft", "energy_above_hull_meV_per_atom": 0, "magnetic_order": "none"}, "notes_on_the_results": {"notes": ["The free electrons' plasma energy is 3.21 eV (3.4 across c and 2.7 along c). The plasmon is given for light polarised across c, where the crystal conducts best. That polarisation's ε₁ first rises through zero at 0.84 eV, but with an ε₂ of 31 that is too damped to count as a plasmon. The lowest zero that is sharp, or has little loss, is the plasmon at 12.00 eV.", "Up to 8 eV, the mean ε₂ of the transitions between bands has local peaks of 64 at 0.6 eV and 11 at 4.7 eV. For light polarised across c, the ε₂ of the transitions between bands is already over 1 at 0.3 eV, the lowest energy that is looked at, so no onset is given. A clear window, in which it stays under 1 just above the plasmon, is looked for only where the plasmon lies under 5 eV.", "At 633 nm, depending on the polarisation, it reflects 49% across c and 57% along c, a contrast of 8 points.", "The absorption of a small sphere of it in water has no strong, clear peak between 0.5 and 5 eV, but rises to 55 μm² per μm³ by 5 eV. The sphere's plasmon needs ε₁ near −3.5 and a small ε₂.", "From 3.62 eV to 4.07 eV, ε₁ is negative for one polarisation and positive for another, and that is the widest of several such stretches. But to count as hyperbolic it has to be larger in size than ε₂ in both, and no such range is 0.05 eV wide. Within that stretch it comes nearest at 3.76 eV, where ε is 1.1 + 8.3i across c and −1.1 + 8.2i along c."]}, "run_times": {"this_property": ["r²SCAN single point with independent-particle optics (9 atoms, 432 k-points, 153 bands, k·p interpolation between the k-points): 1.9 min on 4 vCPUs (AMD EPYC)."]}}